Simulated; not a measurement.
{"formula": "Sr4Pd3Ag", "space_group": "Pmm2", "property": "electric field gradients and quadrupole couplings", "method": {"name": "r²SCAN", "program": "our DFT code", "known_error": "In our tests on 74 crystals, 83 quadrupole couplings of various elements lay typically 10% from the measured ones, and within 25% four times in five, though small ones can be far off."}, "notes": ["The gradients are for atoms at rest. Vzz is the tensor's principal value of largest size. A coupling is the size of eQVzz/h, for the isotope's tabulated quadrupole moment Q (Stone, IAEA, INDC(NDS)-0833, 2021). A site's number counts its element's sites in the structure's order."], "caution": "Some of these results are doubtful; see the notes after them.", "structure": {"cell": {"a": 4.272, "b": 4.585, "c": 11.514}, "sites": [["Sr", "1a", 0, 0, 0], ["Sr", "1b", 0, 0.5, 0.2912], ["Sr", "1c", 0.5, 0, 0.5072], ["Sr", "1d", 0.5, 0.5, 0.772], ["Pd", "1a", 0, 0, 0.7148], ["Pd", "1b", 0, 0.5, 0.5699], ["Pd", "1c", 0.5, 0, 0.2142], ["Ag", "1d", 0.5, 0.5, 0.0758]], "relaxed_in": "r²SCAN", "starting_structure": "a calculated one from the Alexandria database"}, "values": {"sites": {"Sr1": {"Vzz_1e21_V_per_m2": 1.53, "asymmetry": 0.88, "isotope": "87Sr", "quadrupole_coupling_size_MHz": 11.3, "highest_NQR_line_MHz": 1.76}, "Sr2": {"Vzz_1e21_V_per_m2": -0.61, "asymmetry": 0.26, "isotope": "87Sr", "quadrupole_coupling_size_MHz": 4.47, "highest_NQR_line_MHz": 0.74}, "Sr3": {"Vzz_1e21_V_per_m2": -2.59, "asymmetry": 0.4, "isotope": "87Sr", "quadrupole_coupling_size_MHz": 19.1, "highest_NQR_line_MHz": 3.14}, "Sr4": {"Vzz_1e21_V_per_m2": -2.94, "asymmetry": 0.74, "isotope": "87Sr", "quadrupole_coupling_size_MHz": 21.7, "highest_NQR_line_MHz": 3.45}, "Pd1": {"Vzz_1e21_V_per_m2": 6.37, "asymmetry": 0.35, "Vzz_axis": "along a", "isotope": "105Pd", "quadrupole_coupling_size_MHz": 102, "highest_NQR_line_MHz": 29.8}, "Pd2": {"Vzz_1e21_V_per_m2": 6.61, "asymmetry": 0.57, "Vzz_axis": "along a", "isotope": "105Pd", "quadrupole_coupling_size_MHz": 105, "highest_NQR_line_MHz": 30.0}, "Pd3": {"Vzz_1e21_V_per_m2": 4.14, "asymmetry": 0.6, "Vzz_axis": "along a", "isotope": "105Pd", "quadrupole_coupling_size_MHz": 66.1, "highest_NQR_line_MHz": 18.7}, "Ag": {"Vzz_1e21_V_per_m2": 8.36, "asymmetry": 0.36}}}, "ground_state": {"method": "r²SCAN", "program": "our DFT code", "energy_above_hull_meV_per_atom": 0, "magnetic_order": "none"}, "notes_on_the_results": {"notes": ["By Löwdin's projections, Pd1's d orbitals hold 9.48 electrons, and dxy + dx²−y² − (dxz + dyz)/2 − dz² is −0.02, with z along the axis of Vzz; Pd2's d orbitals hold 9.48 electrons, and dxy + dx²−y² − (dxz + dyz)/2 − dz² is −0.01, with z along the axis of Vzz; Pd3's d orbitals hold 9.52 electrons, and dxy + dx²−y² − (dxz + dyz)/2 − dz² is −0.01, with z along the axis of Vzz. These counts move charge from anions to cations, so they compare only between sites with like neighbours, and to about 0.03 electron. A positive imbalance makes Vzz more positive, but uneven p orbitals, which aren't counted, often outweigh it.", "The gradient at Pd1, Pd2 and Pd3 is what is left of large parts that cancel. In our repeats of gradients over 0.3 × 10²¹ V/m² that passed our other checks, our DFT code's and VASP's sizes differed by over a quarter at 3 of 36 sites of Pd and 12 of 55 of Pt.", "At Sr1, Sr2, Sr3, Sr4 and Ag, a coarser mesh of k-points may change the gradient by up to a quarter, or by 0.04 × 10²¹ V/m² where it is small.", "Where the asymmetry is near 1, Vzz's sign and axis say little."]}, "run_times": {"this_property": ["Our DFT code, r²SCAN single point with electric field gradients, 2 runs (8 atoms): 19 s (800 k-points) and 32 s (1,800 k-points) on 16 vCPUs (AMD EPYC).", "Our DFT code, r²SCAN single point (8 atoms, 384 k-points): 62 s on 4 vCPUs (AMD EPYC).", "Together these used 18 vCPU-minutes."]}}